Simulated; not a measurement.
{"fragment": "CH2CHCH2", "formula": "C3H5", "covered_by": "Cl*, 2 in the cell, or 1.9 a nm²", "face": "δ-Ni₂Si(100)", "about": "Part of a network of reactions for the thermal atomic layer deposition of Ni2Si on itself. The slab was cut from the crystal at rev-vdW-DF2's lattice (a = 5.016, b = 3.715, c = 7.040 Å), and is 6.9 Å thick, with its lowest 44% of atoms held and Ni outermost. In rev-vdW-DF2 it had the lowest surface energy, by only 1 to 3%, of 57 endings of 9 low-index faces that aren't polar, each in its smallest cell, at chemical potentials midway between those of the film's equilibria with its two neighbouring solids. In rev-vdW-DF2's tests of this slab with Cl, CO and an adatom, a finer k-mesh than the energies' moved an energy of adsorption by up to 0.007 eV (0.5%), a wider cell (where the site was the same) by 0.009 eV (0.7%), and more held layers by 0.07 eV (5.0%), where the percentages are of those energies' mean size. The film is taken to be this form of the crystal, though it may grow in another, or be amorphous.", "method": "Plane-wave PAW DFT in our DFT code. rev-vdW-DF2 made the structures and vibrations, from starts that learned potentials proposed, and r²SCAN+rVV10, optB88-vdW and RPBE are single points on those structures. optB88-vdW is close kin to rev-vdW-DF2, so their agreement shows little. RPBE has no dispersion, so it binds large fragments too weakly, to the slab and to each other. A star marks what is adsorbed. Energies are electronic, with no zero-point energy unless they say so. PET-MAD ran with D3 dispersion. The slab is Ni48Si24, with its lowest 32 atoms held, in a cell of 1.05 nm² by 22.5 Å, with a dipole correction. Its k-mesh is 2×2 shifted for structures and 3×3 for energies, which are extrapolated from a Gaussian smearing of 0.2 eV. Each energy had a search for lower electronic states. rev-vdW-DF2's also tested for a magnet, and the other methods have spin only where it found one. In a bond or a structure the slab's atoms are marked (s) and the layer's (l), and z is from the slab's highest atom under the layer alone. Atoms count as bonded within 1.22 times the sum of their covalent radii plus 0.1 Å, and hollows of different stacking aren't told apart. Wavenumbers are with the slab held still, so by the reduced mass the stretch of a bond to one of its atoms is too low, by up to about half where that atom is much the lighter. The layer is held still too, so the stretch of a heavy atom's bond to one of its light atoms can be several times too low. The layer's copies are spectators, and whatever the equation names is added to them. Every structure has that same count, which stay whole on the slab but are arranged anew, and its energy is taken against the layer alone, as its own search arranged it, which needn't be the lowest way. What is added can squeeze the spectators into the rest of a small cell, which can cost more than on a wide face at this coverage. Only a metal atom that is added, bare or in a complex, may bond to spectators, and not if one of its ligands is their like. Any other bond to one counts as another species, and so as another step. Whether such a layer would form, or last at a process's temperature, isn't tested here.", "the_layer_alone_in_rev-vdW-DF2": {"copies_by_their_bonds": {"Cl to 2 Ni": 2}}, "known_errors": ["Against 9 binding energies of H, O and small molecules on Ru, Rh and Ir, derived from measurements, the mean absolute error was 0.33 eV (29% of the mean size) in rev-vdW-DF2, 0.49 (43%) in r²SCAN+rVV10, 0.33 (29%) in optB88-vdW and 0.29 (25%) in RPBE. In rev-vdW-DF2, all of them were too strong. RPBE's error is mostly that of NH₃ and two alkanes, which it binds too weakly or not at all. In rev-vdW-DF2, 7 differences between them of over 0.2 eV (0.61 on average) were 25% off, and 100% had the right sign. So rev-vdW-DF2 missed our pass mark (0.2 eV and 25%, with differences under 50% off and 85% right in sign). Trends between faces are barely tested. No measured case had a halogen, a precursor or a large ligand, or was on Mo or a compound.", "That check is of clean faces. Among spectators only two values were checked, water's binding among O on Ru and CO's barrier to burning among O on Rh (with 0.44 of a layer, against the measured 0.5), and the mean absolute error was 0.18 eV (20% of the mean size) in rev-vdW-DF2, 0.33 (37%) in r²SCAN+rVV10, 0.18 (21%) in optB88-vdW and 0.27 (30%) in RPBE. These are too few for a pass.", "A lower arrangement may exist. A fragment that is no step's reactant has seldom had such a start.", "Of 161 random states and tops on covered faces, a search twice as long from another seed found one lower by over 0.1 eV for 29 (18%), by 1.12 eV at most, and only a higher one for 25. It found one for 1 of the 2 that had none.", "In 14 random cases with no spin in the narrower cells, VASP's r²SCAN+rVV10 gave the saddles' heights over their two ends within 0.008 eV of this program's on average (1.0% of their mean size), and 0.04 eV at worst."], "search": "The learned potential PET-MAD relaxed 64 starts, and then 32 changes to the lowest. Some were set aside, as it bonded to a spectator (1 start). Another learned potential relaxed the lowest again. DFT relaxed 5 of the proposed structures.", "reaction": "3 CH4(g) → CH2CHCH2* + 3.5 H2(g)", "its_energy_eV": {"covered": {"rev-vdW-DF2": 2.03, "r²SCAN+rVV10": 2.24, "optB88-vdW": 2.03, "RPBE": 3.04, "range": "1.01 eV, 43% of their mean size (0.21 eV without RPBE)", "signs": "agree"}, "clean": {"rev-vdW-DF2": 1.94, "r²SCAN+rVV10": 2.17, "optB88-vdW": 1.95, "RPBE": 2.94}}, "rise_from_the_clean_face_eV": {"rev-vdW-DF2": 0.09, "r²SCAN+rVV10": 0.07, "optB88-vdW": 0.08, "RPBE": 0.11, "range": "0.04 eV, of values near zero (0.02 eV without RPBE)", "signs": "agree"}, "in_rev-vdW-DF2": {"bonded": "C to 1 Ni (×3)", "bonded_on_the_clean_face": "C to 1 Ni (×3)", "bonds_to_the_slab_Å": {"C1–Ni(s)": [2.05], "C4–Ni(s)": [2.08], "C6–Ni(s)": [2.06]}, "own_bonds_Å": {"C1–H2": 1.09, "C1–H3": 1.09, "C1–C4": 1.41, "C4–H5": 1.1, "C4–C6": 1.45, "C6–H7": 1.1, "C6–H8": 1.1}, "bader_charge_e": -0.13, "bader_charges_e": {"C1": -0.13, "H2": 0.04, "H3": 0.06, "C4": -0.09, "H5": 0.04, "C6": -0.15, "H7": 0.04, "H8": 0.05}, "work_function_eV": {"the_layer_alone": 5.47, "with_it": 4.93}, "wavenumbers_cm-1": "68 97 108 324 333 406 457 659 731 870 916 924 950 969 1178 1217 1367 1421 1473 2969 3022 3032 3056 3124", "to_the_nearest_spectators_Å": ["H3–Cl(l) 2.78", "H5–Cl(l) 4.13"], "structure_Å": "C1 0.00 0.00 2.02; H2 -0.98 -0.32 2.38; H3 0.81 -0.72 2.16; C4 0.27 1.38 1.91; H5 -0.55 2.08 2.07; C6 1.57 1.95 1.63; H7 2.44 1.34 1.89; H8 1.68 3.01 1.92; Ni(s) 0.08 0.49 0.04; Ni(s) 1.77 2.31 -0.38; Cl(l) 1.71 -3.27 1.52; Cl(l) -4.07 4.18 1.55"}, "run_times": ["a search for a fragment's layers with the learned potential PET-MAD (86 atoms): 2,637 s on 16 vCPUs (AMD EPYC).", "anneals by molecular dynamics, and relaxations with a learned potential, and not DFT (74 atoms): 110 s on one shared H100.", "relaxations with a learned potential, and not DFT, 2 runs (74 to 82 atoms): 1 s each on one shared H100.", "rev-vdW-DF2 relaxation of a slab in our DFT code, 10 runs (74 to 82 atoms): 39 to 246 s each on 16 vCPUs (AMD EPYC, Intel Xeon).", "rev-vdW-DF2 single point on a slab in our DFT code, with a search for lower electronic states, 3 runs (74 to 82 atoms): 25 to 208 s each on 16 vCPUs (AMD EPYC).", "a search for a fragment's poses with the learned potential PET-MAD (80 atoms): 705 s on 16 vCPUs (AMD EPYC).", "a search for a fragment's poses among spectators with the learned potential PET-MAD (82 atoms): 486 s on 16 vCPUs (Intel Xeon).", "r²SCAN+rVV10 single point on a slab in our DFT code, with a search for lower electronic states, 2 runs (74 to 82 atoms): 150 to 283 s each on 16 vCPUs (AMD EPYC, Intel Xeon).", "optB88-vdW single point on a slab in our DFT code, with a search for lower electronic states, 2 runs (74 to 82 atoms): 43 to 103 s each on 16 vCPUs (AMD EPYC).", "RPBE single point on a slab in our DFT code, with a search for lower electronic states, 2 runs (74 to 82 atoms): 36 to 46 s each on 16 vCPUs (AMD EPYC).", "rev-vdW-DF2 force constants of an adsorbate by finite differences in our DFT code, 2 runs (82 atoms): 601 to 697 s each on 16 vCPUs (Intel Xeon)."]}